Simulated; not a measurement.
{"formula": "Ba6Sb2P", "space_group": "P2_1/c", "property": "Bader charges", "method": {"name": "r²SCAN+rVV10, with Bader's analysis of the density", "program": "our DFT code", "known_error": "In our tests on over 100 crystals, our DFT code's and VASP's mean charges of an element differed by 0.01 e in the median, and by about 0.3 e at most, in perchlorates, where our DFT code's match a calculation with all the electrons."}, "notes": ["Sites are numbered by element in the order of the structure's list, and are given only where an element's atoms differ by 0.05 e or more.", "A Bader charge is not an oxidation state: in a salt it's usually smaller, and in an alloy it also counts how the atoms share the space.", "Our own script averages the atoms' charges, and gives any maximum of the density on a bond between two like atoms of a non-metal or metalloid to those atoms.", "The values leave out spin–orbit coupling."], "caution": "Some of these results are doubtful; see the notes after them.", "values": {"mean_charges_e": null}, "structure": {"cell": {"a": 7.785, "b": 9.462, "c": 13.222, "beta": 124.22}, "sites": [["Ba", "4e", 0.1361, 0.0392, 0.2638], ["Ba", "4e", 0.208, 0.6993, 0.0579], ["Ba", "4e", 0.3949, 0.1627, 0.0618], ["Sb", "4e", 0.2992, 0.1138, 0.7425], ["P", "2a", 0, 0, 0]], "relaxed_in": "r²SCAN+rVV10", "starting_structure": "a calculated one from the Alexandria database"}, "ground_state": {"method": "r²SCAN+rVV10", "program": "our DFT code", "energy_above_hull_meV_per_atom": 58, "magnetic_order": "ferromagnetic", "kind_of_order_is_decided_in_this_method": false}, "notes_on_the_results": {"notes": ["A run for this analysis departs from the ground state's: a moment differs by 1.11 μB. So one of the two isn't converged, or they are in different states. For that reason its figures, which follow, don't count as the crystal's values.", "Bader charges, in e, as each element's mean: Ba +0.97, Sb −1.97 and P −1.87.", "Where an element's atoms differ, their charges by site are: Ba1 +0.93, Ba2 +0.95 and Ba3 +1.03.", "The atoms' regions have mean volumes, in Å³, of: Ba 40.3, Sb 61.1 and P 39.0.", "The remaining notes are on the crystal's structure and ground state.", "The magnetic order is undecided, since the lowest states are too close to rank with confidence. DFT often gives a metal weak moments that the real one lacks, so this one's may not be real."]}, "run_times": {"this_property": ["Our DFT code, r²SCAN+rVV10 single point with Bader charges (18 atoms, 120 k-points, spin-polarised): 2.8 min on 16 vCPUs (AMD EPYC)."]}}